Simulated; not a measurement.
{"material": "amorphous B₁O₀.₃₃N₀.₇₈ on 4H-SiC", "family": "amorphous insulators on GaN and silicon carbide", "design": {"channel": "4H-SiC", "host": "B", "guest": null, "share": 0.4, "nitrogen": 0.7}, "what": "one periodic stack of amorphous B₁O₀.₃₃N₀.₇₈ and 4H-SiC(0001), with two interfaces", "formula": "B68C120H24N60O24Si120", "method": "Quenched from the melt with the learned potential PET-MAD, and partly relaxed in r²SCAN with the channel's inner planes held. The barriers use this stack's line-up, HSE06 edges for the channel, and dielectric-dependent PBE0 edges for the vibrating glass. The channel is two mirrored halves, whose backs are capped with hydrogen and face each other across a gap.", "check_against_measurements": {"summary": "Barriers for holes were compared with 18 photoemission values from three groups, mostly of simple oxides on GaN. A change of insulator within one group's values was 0.63 eV off, against 1.03 eV for predicting no change, but among the metal oxides alone it was hardly better than predicting no change. Barriers for electrons failed the same check (1.6 eV off, no better than no change), and oxynitrides, the interface's own dipole and the other properties are unchecked.", "properties": {"barrier for holes": {"bar": "missed, with an error in a change of 0.63 eV, where 0.5 was allowed and predicting no change gives 1.03", "least_change_taken_as_resolved": "0.65 eV"}}, "failed": {"barrier for electrons": "an error in a change of 1.63 eV, against a bar of 0.50 and 1.60 for predicting no change"}}, "known_limit": "Against 12 measured cases on GaN and SiC, ten of this method's conduction edges were within about 0.8 eV, as often high as low. MgO's was about 3 eV too low, and that of an oxide of Al and Ti 1.5 eV too high. So a change in the barrier for electrons between insulators was no better than predicting none.", "caveats": ["By our own rule, a cell is partly crystallised if its cations' strongest Bragg peak is over half a perfect crystal's. Glassy ones have 0.15 to 0.4 of it, and some lie between.", "The hybrid's gaps of these glasses can miss those of real films by about 2 eV either way. Silica's is 9.9 eV against a measured 8.9 (Afanas'ev and Stesmans, 2000), and MgO's barriers on GaN are 2.3 eV for holes and 0.1 for electrons, against a measured 1.2 and 2.8 (Supardan and colleagues, 2019)."], "quench_ps": 13.8, "partly_crystallised": false, "strongest_bragg_peak_of_the_cations": 0.182, "barriers_ev": {"electrons": 3.302, "holes": -0.263}, "r2scan_gap_at_one_k_point_ev": 0.066, "largest_force_left_ev_angstrom": 0.057, "structure_from_learned_potential": {"lattice_angstrom": [[9.228, 5.328, 0.0], [-9.228, 5.328, 0.0], [0.0, 0.0, 45.868]], "sites_fractional": [["Si", 0.0047, 0.4978, 0.5999], ["Si", 0.1694, 0.8348, 0.598], ["Si", 0.0053, 0.0015, 0.5967], ["Si", 0.1841, 0.3379, 0.597], ["Si", 0.3395, 0.6627, 0.5958], ["Si", 0.3327, 0.1634, 0.5966], ["Si", 0.5044, 0.5019, 0.5961], ["Si", 0.6696, 0.8323, 0.5884], ["Si", 0.5032, 0.9889, 0.5992], ["Si", 0.6704, 0.3404, 0.5983], ["Si", 0.8333, 0.6779, 0.5984], ["Si", 0.8421, 0.1756, 0.5981], ["C", 0.1709, 0.6667, 0.5865], ["C", 0.3398, 0.9982, 0.5848], ["C", 0.168, 0.1664, 0.5825], ["C", 0.34, 0.5026, 0.5816], ["C", 0.5013, 0.8301, 0.5818], ["C", 0.5009, 0.3325, 0.5845], ["C", 0.6687, 0.6655, 0.5812], ["C", 0.8364, 0.0031, 0.5853], ["C", 0.6686, 0.1667, 0.5866], ["C", 0.8392, 0.5071, 0.5859], ["C", 0.0026, 0.8339, 0.5835], ["C", 0.0092, 0.3363, 0.5843], ["Si", 0.1665, 0.6662, 0.5432], ["Si", 0.3348, 0.0, 0.543], ["Si", 0.1666, 0.1665, 0.542], ["Si", 0.3339, 0.5001, 0.5414], ["Si", 0.4991, 0.8326, 0.5408], ["Si", 0.4997, 0.3328, 0.5427], ["Si", 0.6668, 0.6655, 0.5407], ["Si", 0.8349, 0.0016, 0.5419], ["Si", 0.6665, 0.1671, 0.5435], ["Si", 0.835, 0.5019, 0.5435], ["Si", 0.0008, 0.833, 0.5425], ["Si", 0.0017, 0.3342, 0.5429], ["C", 0.1667, 0.5, 0.529], ["C", 0.3333, 0.8333, 0.529], ["C", 0.1667, 1.0, 0.529], ["C", 0.3333, 0.3333, 0.529], ["C", 0.5, 0.6667, 0.529], ["C", 0.5, 0.1667, 0.529], ["C", 0.6667, 0.5, 0.529], ["C", 0.8333, 0.8333, 0.529], ["C", 0.6667, 1.0, 0.529], ["C", 0.8333, 0.3333, 0.529], ["C", 0.0, 0.6667, 0.529], ["C", 0.0, 0.1667, 0.529], ["Si", 0.1667, 0.5, 0.4877], ["Si", 0.3333, 0.8333, 0.4877], ["Si", 0.1667, 1.0, 0.4877], ["Si", 0.3333, 0.3333, 0.4877], ["Si", 0.5, 0.6667, 0.4877], ["Si", 0.5, 0.1667, 0.4877], ["Si", 0.6667, 0.5, 0.4877], ["Si", 0.8333, 0.8333, 0.4877], ["Si", 0.6667, 1.0, 0.4877], ["Si", 0.8333, 0.3333, 0.4877], ["Si", 0.0, 0.6667, 0.4877], ["Si", 0.0, 0.1667, 0.4877], ["C", 0.1667, 0.6667, 0.4739], ["C", 0.3333, 0.0, 0.4739], ["C", 0.1667, 0.1667, 0.4739], ["C", 0.3333, 0.5, 0.4739], ["C", 0.5, 0.8333, 0.4739], ["C", 0.5, 0.3333, 0.4739], ["C", 0.6667, 0.6667, 0.4739], ["C", 0.8333, 0.0, 0.4739], ["C", 0.6667, 0.1667, 0.4739], ["C", 0.8333, 0.5, 0.4739], ["C", 0.0, 0.8333, 0.4739], ["C", 0.0, 0.3333, 0.4739], ["Si", 0.1667, 0.6667, 0.4328], ["Si", 0.3333, 0.0, 0.4328], ["Si", 0.1667, 0.1667, 0.4328], ["Si", 0.3333, 0.5, 0.4328], ["Si", 0.5, 0.8333, 0.4328], ["Si", 0.5, 0.3333, 0.4328], ["Si", 0.6667, 0.6667, 0.4328], ["Si", 0.8333, 0.0, 0.4328], ["Si", 0.6667, 0.1667, 0.4328], ["Si", 0.8333, 0.5, 0.4328], ["Si", 0.0, 0.8333, 0.4328], ["Si", 0.0, 0.3333, 0.4328], ["C", 1.0, 0.5, 0.4192], ["C", 0.1667, 0.8333, 0.4192], ["C", 0.0, 0.0, 0.4192], ["C", 0.1667, 0.3333, 0.4192], ["C", 0.3333, 0.6667, 0.4192], ["C", 0.3333, 0.1667, 0.4192], ["C", 0.5, 0.5, 0.4192], ["C", 0.6667, 0.8333, 0.4192], ["C", 0.5, 1.0, 0.4192], ["C", 0.6667, 0.3333, 0.4192], ["C", 0.8333, 0.6667, 0.4192], ["C", 0.8333, 0.1667, 0.4192], ["Si", 1.0, 0.5, 0.3779], ["Si", 0.1667, 0.8333, 0.3779], ["Si", 0.0, 0.0, 0.3779], ["Si", 0.1667, 0.3333, 0.3779], ["Si", 0.3333, 0.6667, 0.3779], ["Si", 0.3333, 0.1667, 0.3779], ["Si", 0.5, 0.5, 0.3779], ["Si", 0.6667, 0.8333, 0.3779], ["Si", 0.5, 1.0, 0.3779], ["Si", 0.6667, 0.3333, 0.3779], ["Si", 0.8333, 0.6667, 0.3779], ["Si", 0.8333, 0.1667, 0.3779], ["C", 0.1667, 0.6667, 0.3641], ["C", 0.3333, 0.0, 0.3641], ["C", 0.1667, 0.1667, 0.3641], ["C", 0.3333, 0.5, 0.3641], ["C", 0.5, 0.8333, 0.3641], ["C", 0.5, 0.3333, 0.3641], ["C", 0.6667, 0.6667, 0.3641], ["C", 0.8333, 0.0, 0.3641], ["C", 0.6667, 0.1667, 0.3641], ["C", 0.8333, 0.5, 0.3641], ["C", 0.0, 0.8333, 0.3641], ["C", 0.0, 0.3333, 0.3641], ["H", 0.1667, 0.6667, 0.3408], ["H", 0.3333, 0.0, 0.3408], ["H", 0.1667, 0.1667, 0.3408], ["H", 0.3333, 0.5, 0.3408], ["H", 0.5, 0.8333, 0.3408], ["H", 0.5, 0.3333, 0.3408], ["H", 0.6667, 0.6667, 0.3408], ["H", 0.8333, 0.0, 0.3408], ["H", 0.6667, 0.1667, 0.3408], ["H", 0.8333, 0.5, 0.3408], ["H", 0.0, 0.8333, 0.3408], ["H", 0.0, 0.3333, 0.3408], ["Si", 0.9978, 0.4988, 0.9971], ["Si", 0.1645, 0.8387, 0.0018], ["Si", 0.9979, 0.0016, 0.0092], ["Si", 0.1585, 0.3304, 0.0009], ["Si", 0.3346, 0.666, 0.9946], ["Si", 0.3247, 0.1696, 0.0011], ["Si", 0.515, 0.498, 0.9994], ["Si", 0.6731, 0.8415, 0.9994], ["Si", 0.4872, 0.0144, 0.9964], ["Si", 0.6705, 0.3342, 0.0024], ["Si", 0.8369, 0.6762, 0.0006], ["Si", 0.8198, 0.1611, 0.0006], ["C", 0.1676, 0.6669, 0.0111], ["C", 0.327, 0.0042, 0.0146], ["C", 0.1632, 0.1697, 0.0159], ["C", 0.3374, 0.4999, 0.01], ["C", 0.4986, 0.8411, 0.0082], ["C", 0.4991, 0.3301, 0.0147], ["C", 0.668, 0.6726, 0.0133], ["C", 0.8324, 0.0043, 0.0155], ["C", 0.6591, 0.1649, 0.0148], ["C", 0.8362, 0.5067, 0.013], ["C", 1.0, 0.8359, 0.0163], ["C", 0.9928, 0.3317, 0.0126], ["Si", 0.1674, 0.666, 0.0537], ["Si", 0.3335, 0.001, 0.0553], ["Si", 0.1669, 0.1676, 0.0568], ["Si", 0.3348, 0.5012, 0.0536], ["Si", 0.4988, 0.8349, 0.053], ["Si", 0.4998, 0.3327, 0.0554], ["Si", 0.6662, 0.6672, 0.0548], ["Si", 0.8326, 0.0009, 0.0565], ["Si", 0.6644, 0.1656, 0.0554], ["Si", 0.8344, 0.5014, 0.0546], ["Si", 0.0001, 0.833, 0.0569], ["Si", 0.9984, 0.3336, 0.0545], ["C", 0.1667, 0.5, 0.0685], ["C", 0.3333, 0.8333, 0.0685], ["C", 0.1667, 1.0, 0.0685], ["C", 0.3333, 0.3333, 0.0685], ["C", 0.5, 0.6667, 0.0685], ["C", 0.5, 0.1667, 0.0685], ["C", 0.6667, 0.5, 0.0685], ["C", 0.8333, 0.8333, 0.0685], ["C", 0.6667, 1.0, 0.0685], ["C", 0.8333, 0.3333, 0.0685], ["C", 0.0, 0.6667, 0.0685], ["C", 0.0, 0.1667, 0.0685], ["Si", 0.1667, 0.5, 0.1098], ["Si", 0.3333, 0.8333, 0.1098], ["Si", 0.1667, 1.0, 0.1098], ["Si", 0.3333, 0.3333, 0.1098], ["Si", 0.5, 0.6667, 0.1098], ["Si", 0.5, 0.1667, 0.1098], ["Si", 0.6667, 0.5, 0.1098], ["Si", 0.8333, 0.8333, 0.1098], ["Si", 0.6667, 1.0, 0.1098], ["Si", 0.8333, 0.3333, 0.1098], ["Si", 0.0, 0.6667, 0.1098], ["Si", 0.0, 0.1667, 0.1098], ["C", 0.1667, 0.6667, 0.1235], ["C", 0.3333, 0.0, 0.1235], ["C", 0.1667, 0.1667, 0.1235], ["C", 0.3333, 0.5, 0.1235], ["C", 0.5, 0.8333, 0.1235], ["C", 0.5, 0.3333, 0.1235], ["C", 0.6667, 0.6667, 0.1235], ["C", 0.8333, 0.0, 0.1235], ["C", 0.6667, 0.1667, 0.1235], ["C", 0.8333, 0.5, 0.1235], ["C", 0.0, 0.8333, 0.1235], ["C", 0.0, 0.3333, 0.1235], ["Si", 0.1667, 0.6667, 0.1647], ["Si", 0.3333, 0.0, 0.1647], ["Si", 0.1667, 0.1667, 0.1647], ["Si", 0.3333, 0.5, 0.1647], ["Si", 0.5, 0.8333, 0.1647], ["Si", 0.5, 0.3333, 0.1647], ["Si", 0.6667, 0.6667, 0.1647], ["Si", 0.8333, 0.0, 0.1647], ["Si", 0.6667, 0.1667, 0.1647], ["Si", 0.8333, 0.5, 0.1647], ["Si", 0.0, 0.8333, 0.1647], ["Si", 0.0, 0.3333, 0.1647], ["C", 1.0, 0.5, 0.1783], ["C", 0.1667, 0.8333, 0.1783], ["C", 0.0, 0.0, 0.1783], ["C", 0.1667, 0.3333, 0.1783], ["C", 0.3333, 0.6667, 0.1783], ["C", 0.3333, 0.1667, 0.1783], ["C", 0.5, 0.5, 0.1783], ["C", 0.6667, 0.8333, 0.1783], ["C", 0.5, 1.0, 0.1783], ["C", 0.6667, 0.3333, 0.1783], ["C", 0.8333, 0.6667, 0.1783], ["C", 0.8333, 0.1667, 0.1783], ["Si", 1.0, 0.5, 0.2196], ["Si", 0.1667, 0.8333, 0.2196], ["Si", 0.0, 0.0, 0.2196], ["Si", 0.1667, 0.3333, 0.2196], ["Si", 0.3333, 0.6667, 0.2196], ["Si", 0.3333, 0.1667, 0.2196], ["Si", 0.5, 0.5, 0.2196], ["Si", 0.6667, 0.8333, 0.2196], ["Si", 0.5, 1.0, 0.2196], ["Si", 0.6667, 0.3333, 0.2196], ["Si", 0.8333, 0.6667, 0.2196], ["Si", 0.8333, 0.1667, 0.2196], ["C", 0.1667, 0.6667, 0.2333], ["C", 0.3333, 0.0, 0.2333], ["C", 0.1667, 0.1667, 0.2333], ["C", 0.3333, 0.5, 0.2333], ["C", 0.5, 0.8333, 0.2333], ["C", 0.5, 0.3333, 0.2333], ["C", 0.6667, 0.6667, 0.2333], ["C", 0.8333, 0.0, 0.2333], ["C", 0.6667, 0.1667, 0.2333], ["C", 0.8333, 0.5, 0.2333], ["C", 0.0, 0.8333, 0.2333], ["C", 0.0, 0.3333, 0.2333], ["H", 0.1667, 0.6667, 0.2567], ["H", 0.3333, 0.0, 0.2567], ["H", 0.1667, 0.1667, 0.2567], ["H", 0.3333, 0.5, 0.2567], ["H", 0.5, 0.8333, 0.2567], ["H", 0.5, 0.3333, 0.2567], ["H", 0.6667, 0.6667, 0.2567], ["H", 0.8333, 0.0, 0.2567], ["H", 0.6667, 0.1667, 0.2567], ["H", 0.8333, 0.5, 0.2567], ["H", 0.0, 0.8333, 0.2567], ["H", 0.0, 0.3333, 0.2567], ["B", 0.4722, 0.5249, 0.735], ["B", 0.9285, 0.6849, 0.7867], ["N", 0.0155, 0.9882, 0.6347], ["B", 0.0104, 0.7597, 0.951], ["N", 0.2995, 0.7238, 0.7665], ["B", 0.5325, 0.7764, 0.7265], ["N", 0.6764, 0.3167, 0.965], ["O", 0.3631, 0.5113, 0.6769], ["O", 0.3084, 0.2703, 0.6765], ["B", 0.9625, 0.6499, 0.7104], ["O", 0.5467, 0.1462, 0.6496], ["B", 0.6446, 0.2874, 0.6563], ["O", 0.6814, 0.804, 0.823], ["N", 0.2006, 0.4539, 0.7603], ["B", 0.7458, 0.8147, 0.8493], ["B", 0.3807, 0.9751, 0.8275], ["O", 0.611, 0.8941, 0.7836], ["B", 0.2013, 0.9911, 0.863], ["O", 0.5815, 0.4881, 0.9664], ["B", 0.9722, 0.2589, 0.7], ["B", 0.9437, 0.4941, 0.8221], ["B", 0.7859, 0.782, 0.9498], ["N", 0.9313, 0.9376, 0.7405], ["N", 0.9997, 0.4233, 0.804], ["N", 0.742, 0.9978, 0.9153], ["N", 0.8632, 0.2367, 0.8822], ["B", 0.9611, 0.4743, 0.9331], ["B", 0.4167, 0.1769, 0.9481], ["N", 0.0144, 0.7184, 0.9223], ["N", 0.8695, 0.7239, 0.9643], ["N", 0.2698, 0.8469, 0.8111], ["B", 0.9398, 0.8086, 0.7437], ["B", 0.9924, 0.0261, 0.8468], ["N", 0.5192, 0.5347, 0.6333], ["O", 0.5111, 0.0398, 0.8143], ["N", 0.1659, 0.1861, 0.7597], ["N", 0.7883, 0.0498, 0.7501], ["O", 0.0255, 0.3118, 0.6732], ["B", 0.2907, 0.9139, 0.9486], ["N", 0.7588, 0.7704, 0.9197], ["B", 0.4997, 0.7848, 0.6447], ["O", 0.2254, 0.9142, 0.6855], ["N", 0.7512, 0.1523, 0.7971], ["B", 0.4587, 0.1141, 0.7449], ["B", 0.3725, 0.8522, 0.7487], ["N", 0.3411, 0.4154, 0.9319], ["N", 0.6041, 0.7632, 0.6608], ["N", 0.7338, 0.8716, 0.9637], ["O", 0.1475, 0.2996, 0.9657], ["N", 0.1535, 0.8534, 0.9646], ["B", 0.5984, 0.3795, 0.9518], ["B", 0.1396, 0.9228, 0.7075], ["N", 0.282, 0.8355, 0.9209], ["B", 0.4535, 0.3419, 0.7387], ["N", 0.4133, 0.2133, 0.7546], ["N", 0.6808, 0.828, 0.7155], ["O", 0.1956, 0.6951, 0.6624], ["O", 0.9073, 0.5924, 0.8096], ["B", 0.2751, 0.2579, 0.6474], ["B", 0.3725, 0.5055, 0.6455], ["B", 0.7972, 0.9324, 0.7361], ["B", 0.2532, 0.0905, 0.828], ["N", 0.4296, 0.0432, 0.9584], ["B", 0.7407, 0.5607, 0.7428], ["O", 0.9065, 0.4499, 0.8509], ["N", 0.9346, 0.3077, 0.7624], ["O", 0.3631, 0.973, 0.7541], ["B", 0.2654, 0.3012, 0.953], ["B", 0.2712, 0.1558, 0.7712], ["O", 0.6897, 0.0922, 0.8487], ["N", 0.2858, 0.1418, 0.6332], ["N", 0.4036, 0.5591, 0.8582], ["B", 0.5447, 0.0021, 0.7114], ["B", 0.0637, 0.4181, 0.7747], ["B", 0.3233, 0.5454, 0.9335], ["B", 0.0561, 0.5792, 0.6612], ["B", 0.8949, 0.3832, 0.8777], ["B", 0.5538, 0.0276, 0.6575], ["N", 0.919, 0.4758, 0.904], ["B", 0.1448, 0.8073, 0.9055], ["N", 0.2479, 0.0644, 0.7969], ["B", 0.1857, 0.3168, 0.7435], ["N", 0.0342, 0.7907, 0.7222], ["N", 0.3468, 0.3832, 0.7247], ["B", 0.7703, 0.1449, 0.9051], ["B", 0.711, 0.2135, 0.9505], ["B", 0.8797, 0.2849, 0.7909], ["N", 0.1679, 0.8698, 0.6349], ["N", 0.4664, 0.8643, 0.7251], ["B", 0.1589, 0.0032, 0.6373], ["B", 0.7219, 0.8599, 0.9035], ["N", 0.9245, 0.1043, 0.843], ["B", 0.3972, 0.6333, 0.8371], ["B", 0.0696, 0.085, 0.7345], ["N", 0.7935, 0.7271, 0.634], ["N", 0.9901, 0.4817, 0.9603], ["B", 0.6522, 0.1014, 0.8216], ["N", 0.1468, 0.0759, 0.8486], ["B", 0.5747, 0.8081, 0.8073], ["O", 0.865, 0.1994, 0.6338], ["B", 0.7157, 0.6579, 0.8962], ["B", 0.5192, 0.6097, 0.8778], ["B", 0.9502, 0.7936, 0.871], ["B", 0.9636, 0.3256, 0.6482], ["N", 0.7059, 0.3303, 0.6842], ["N", 0.5585, 0.5332, 0.8983], ["N", 0.9604, 0.5742, 0.6832], ["N", 0.9011, 0.8679, 0.8523], ["B", 0.7205, 0.0346, 0.777], ["O", 0.2963, 0.6101, 0.9095], ["B", 0.3181, 0.7592, 0.7973], ["B", 0.8151, 0.4704, 0.6931], ["N", 0.66, 0.7621, 0.8761], ["B", 0.4659, 0.4157, 0.9178], ["N", 0.3079, 0.1953, 0.9634], ["N", 0.5811, 0.4851, 0.7392], ["O", 0.1562, 0.0525, 0.7142], ["O", 0.7062, 0.207, 0.9212], ["B", 0.6405, 0.6656, 0.6435], ["N", 0.5036, 0.3032, 0.9275], ["N", 0.0429, 0.2202, 0.7237], ["O", 0.685, 0.3794, 0.6333], ["N", 0.4485, 0.6405, 0.7408], ["N", 0.8193, 0.5393, 0.7204], ["N", 0.8404, 0.6517, 0.8819], ["N", 0.1099, 0.859, 0.8791], ["N", 0.5712, 0.1355, 0.7241], ["O", 0.5992, 0.0057, 0.6837], ["B", 0.3035, 0.7157, 0.9289], ["N", 0.009, 0.4701, 0.6375], ["N", 0.2508, 0.3637, 0.6325], ["N", 0.4182, 0.7214, 0.8136], ["N", 0.3338, 0.6531, 0.9561], ["B", 0.1994, 0.8258, 0.6618], ["N", 0.8358, 0.6779, 0.7625], ["O", 0.0566, 0.8191, 0.7842], ["B", 0.8895, 0.8657, 0.6483], ["B", 0.7461, 0.9964, 0.9475], ["O", 0.8535, 0.8901, 0.6757], ["N", 0.3398, 0.0483, 0.8479], ["B", 0.7119, 0.8325, 0.685], ["B", 0.312, 0.5999, 0.756], ["O", 0.379, 0.6568, 0.6323], ["B", 0.894, 0.1989, 0.7401], ["B", 0.913, 0.6081, 0.9023], ["B", 0.708, 0.2369, 0.7079], ["N", 0.7628, 0.1227, 0.9643], ["B", 0.3363, 0.3899, 0.6918], ["B", 0.1898, 0.906, 0.796], ["N", 0.51, 0.9215, 0.6352], ["B", 0.8375, 0.1438, 0.8561], ["N", 0.8401, 0.2382, 0.7123]]}, "structure_after_r2scan": {"lattice_angstrom": [[9.228, 5.328, 0.0], [-9.228, 5.328, 0.0], [0.0, 0.0, 45.868]], "sites_fractional": [["Si", 0.001, 0.492, 0.6001], ["Si", 0.1657, 0.8294, 0.5981], ["Si", 0.0022, 0.9975, 0.5975], ["Si", 0.1811, 0.3338, 0.5971], ["Si", 0.3365, 0.6595, 0.5959], ["Si", 0.3288, 0.1582, 0.597], ["Si", 0.5013, 0.4974, 0.5961], ["Si", 0.6658, 0.8275, 0.5913], ["Si", 0.4997, 0.9846, 0.5993], ["Si", 0.667, 0.3352, 0.5986], ["Si", 0.8293, 0.6726, 0.5987], ["Si", 0.8389, 0.1701, 0.5982], ["C", 0.1674, 0.6621, 0.5861], ["C", 0.3363, 0.994, 0.5846], ["C", 0.1653, 0.1626, 0.5825], ["C", 0.3369, 0.4992, 0.5816], ["C", 0.4984, 0.8263, 0.5816], ["C", 0.4979, 0.3279, 0.5844], ["C", 0.6657, 0.6612, 0.5812], ["C", 0.8344, 0.9996, 0.585], ["C", 0.6663, 0.163, 0.5863], ["C", 0.8361, 0.5025, 0.5859], ["C", 0.9995, 0.8304, 0.5834], ["C", 0.0063, 0.3318, 0.5841], ["Si", 0.1662, 0.6655, 0.5434], ["Si", 0.3344, 0.9993, 0.5432], ["Si", 0.1658, 0.1659, 0.5422], ["Si", 0.3336, 0.4998, 0.5416], ["Si", 0.4994, 0.832, 0.5413], ["Si", 0.4991, 0.3319, 0.5429], ["Si", 0.6662, 0.6655, 0.5412], ["Si", 0.834, 0.0003, 0.5425], ["Si", 0.666, 0.166, 0.5437], ["Si", 0.8345, 0.5014, 0.5437], ["Si", 0.9998, 0.8323, 0.5427], ["Si", 0.0014, 0.3333, 0.543], ["C", 0.1667, 0.5, 0.529], ["C", 0.3333, 0.8333, 0.529], ["C", 0.1667, 1.0, 0.529], ["C", 0.3333, 0.3333, 0.529], ["C", 0.5, 0.6667, 0.529], ["C", 0.5, 0.1667, 0.529], ["C", 0.6667, 0.5, 0.529], ["C", 0.8333, 0.8333, 0.529], ["C", 0.6667, 1.0, 0.529], ["C", 0.8333, 0.3333, 0.529], ["C", 0.0, 0.6667, 0.529], ["C", 0.0, 0.1667, 0.529], ["Si", 0.1667, 0.5, 0.4877], ["Si", 0.3333, 0.8333, 0.4877], ["Si", 0.1667, 1.0, 0.4877], ["Si", 0.3333, 0.3333, 0.4877], ["Si", 0.5, 0.6667, 0.4877], ["Si", 0.5, 0.1667, 0.4877], ["Si", 0.6667, 0.5, 0.4877], ["Si", 0.8333, 0.8333, 0.4877], ["Si", 0.6667, 1.0, 0.4877], ["Si", 0.8333, 0.3333, 0.4877], ["Si", 0.0, 0.6667, 0.4877], ["Si", 0.0, 0.1667, 0.4877], ["C", 0.1667, 0.6667, 0.4739], ["C", 0.3333, 0.0, 0.4739], ["C", 0.1667, 0.1667, 0.4739], ["C", 0.3333, 0.5, 0.4739], ["C", 0.5, 0.8333, 0.4739], ["C", 0.5, 0.3333, 0.4739], ["C", 0.6667, 0.6667, 0.4739], ["C", 0.8333, 0.0, 0.4739], ["C", 0.6667, 0.1667, 0.4739], ["C", 0.8333, 0.5, 0.4739], ["C", 0.0, 0.8333, 0.4739], ["C", 0.0, 0.3333, 0.4739], ["Si", 0.1667, 0.6667, 0.4328], ["Si", 0.3333, 0.0, 0.4328], ["Si", 0.1667, 0.1667, 0.4328], ["Si", 0.3333, 0.5, 0.4328], ["Si", 0.5, 0.8333, 0.4328], ["Si", 0.5, 0.3333, 0.4328], ["Si", 0.6667, 0.6667, 0.4328], ["Si", 0.8333, 0.0, 0.4328], ["Si", 0.6667, 0.1667, 0.4328], ["Si", 0.8333, 0.5, 0.4328], ["Si", 0.0, 0.8333, 0.4328], ["Si", 0.0, 0.3333, 0.4328], ["C", 1.0, 0.5, 0.4192], ["C", 0.1667, 0.8333, 0.4192], ["C", 0.0, 0.0, 0.4192], ["C", 0.1667, 0.3333, 0.4192], ["C", 0.3333, 0.6667, 0.4192], ["C", 0.3333, 0.1667, 0.4192], ["C", 0.5, 0.5, 0.4192], ["C", 0.6667, 0.8333, 0.4192], ["C", 0.5, 1.0, 0.4192], ["C", 0.6667, 0.3333, 0.4192], ["C", 0.8333, 0.6667, 0.4192], ["C", 0.8333, 0.1667, 0.4192], ["Si", 1.0, 0.5, 0.3779], ["Si", 0.1667, 0.8333, 0.3779], ["Si", 0.0, 0.0, 0.3779], ["Si", 0.1667, 0.3333, 0.3779], ["Si", 0.3333, 0.6667, 0.3779], ["Si", 0.3333, 0.1667, 0.3779], ["Si", 0.5, 0.5, 0.3779], ["Si", 0.6667, 0.8333, 0.3779], ["Si", 0.5, 1.0, 0.3779], ["Si", 0.6667, 0.3333, 0.3779], ["Si", 0.8333, 0.6667, 0.3779], ["Si", 0.8333, 0.1667, 0.3779], ["C", 0.1667, 0.6667, 0.3641], ["C", 0.3333, 0.0, 0.3641], ["C", 0.1667, 0.1667, 0.3641], ["C", 0.3333, 0.5, 0.3641], ["C", 0.5, 0.8333, 0.3641], ["C", 0.5, 0.3333, 0.3641], ["C", 0.6667, 0.6667, 0.3641], ["C", 0.8333, 0.0, 0.3641], ["C", 0.6667, 0.1667, 0.3641], ["C", 0.8333, 0.5, 0.3641], ["C", 0.0, 0.8333, 0.3641], ["C", 0.0, 0.3333, 0.3641], ["H", 0.1667, 0.6667, 0.3408], ["H", 0.3333, 0.0, 0.3408], ["H", 0.1667, 0.1667, 0.3408], ["H", 0.3333, 0.5, 0.3408], ["H", 0.5, 0.8333, 0.3408], ["H", 0.5, 0.3333, 0.3408], ["H", 0.6667, 0.6667, 0.3408], ["H", 0.8333, 0.0, 0.3408], ["H", 0.6667, 0.1667, 0.3408], ["H", 0.8333, 0.5, 0.3408], ["H", 0.0, 0.8333, 0.3408], ["H", 0.0, 0.3333, 0.3408], ["Si", 0.9996, 0.5008, 0.9974], ["Si", 0.1654, 0.8398, 0.0018], ["Si", 0.9985, 0.0015, 0.0085], ["Si", 0.1586, 0.331, 0.0007], ["Si", 0.3355, 0.6674, 0.9944], ["Si", 0.3245, 0.1689, 0.0005], ["Si", 0.5157, 0.4987, 0.999], ["Si", 0.673, 0.8421, 0.9991], ["Si", 0.4887, 0.0157, 0.9959], ["Si", 0.6717, 0.3355, 0.0021], ["Si", 0.8372, 0.677, 0.0005], ["Si", 0.8213, 0.1623, 0.0004], ["C", 0.1688, 0.6685, 0.0116], ["C", 0.3283, 0.0048, 0.0147], ["C", 0.1634, 0.1698, 0.0158], ["C", 0.3377, 0.5004, 0.01], ["C", 0.4994, 0.8421, 0.0086], ["C", 0.499, 0.33, 0.0145], ["C", 0.6679, 0.6731, 0.0135], ["C", 0.8331, 0.0047, 0.0155], ["C", 0.6603, 0.1663, 0.0149], ["C", 0.8366, 0.5075, 0.0132], ["C", 0.0006, 0.8362, 0.0166], ["C", 0.9938, 0.3326, 0.013], ["Si", 0.1676, 0.6664, 0.0536], ["Si", 0.3336, 0.0011, 0.0551], ["Si", 0.1667, 0.1671, 0.0564], ["Si", 0.3349, 0.501, 0.0533], ["Si", 0.499, 0.8352, 0.0528], ["Si", 0.4997, 0.3323, 0.055], ["Si", 0.6662, 0.6673, 0.0546], ["Si", 0.833, 0.0011, 0.0562], ["Si", 0.6644, 0.1659, 0.0551], ["Si", 0.8344, 0.5016, 0.0544], ["Si", 0.0002, 0.8332, 0.0567], ["Si", 0.9984, 0.3334, 0.0544], ["C", 0.1667, 0.5, 0.0685], ["C", 0.3333, 0.8333, 0.0685], ["C", 0.1667, 1.0, 0.0685], ["C", 0.3333, 0.3333, 0.0685], ["C", 0.5, 0.6667, 0.0685], ["C", 0.5, 0.1667, 0.0685], ["C", 0.6667, 0.5, 0.0685], ["C", 0.8333, 0.8333, 0.0685], ["C", 0.6667, 1.0, 0.0685], ["C", 0.8333, 0.3333, 0.0685], ["C", 0.0, 0.6667, 0.0685], ["C", 0.0, 0.1667, 0.0685], ["Si", 0.1667, 0.5, 0.1098], ["Si", 0.3333, 0.8333, 0.1098], ["Si", 0.1667, 1.0, 0.1098], ["Si", 0.3333, 0.3333, 0.1098], ["Si", 0.5, 0.6667, 0.1098], ["Si", 0.5, 0.1667, 0.1098], ["Si", 0.6667, 0.5, 0.1098], ["Si", 0.8333, 0.8333, 0.1098], ["Si", 0.6667, 1.0, 0.1098], ["Si", 0.8333, 0.3333, 0.1098], ["Si", 0.0, 0.6667, 0.1098], ["Si", 0.0, 0.1667, 0.1098], ["C", 0.1667, 0.6667, 0.1235], ["C", 0.3333, 0.0, 0.1235], ["C", 0.1667, 0.1667, 0.1235], ["C", 0.3333, 0.5, 0.1235], ["C", 0.5, 0.8333, 0.1235], ["C", 0.5, 0.3333, 0.1235], ["C", 0.6667, 0.6667, 0.1235], ["C", 0.8333, 0.0, 0.1235], ["C", 0.6667, 0.1667, 0.1235], ["C", 0.8333, 0.5, 0.1235], ["C", 0.0, 0.8333, 0.1235], ["C", 0.0, 0.3333, 0.1235], ["Si", 0.1667, 0.6667, 0.1647], ["Si", 0.3333, 0.0, 0.1647], ["Si", 0.1667, 0.1667, 0.1647], ["Si", 0.3333, 0.5, 0.1647], ["Si", 0.5, 0.8333, 0.1647], ["Si", 0.5, 0.3333, 0.1647], ["Si", 0.6667, 0.6667, 0.1647], ["Si", 0.8333, 0.0, 0.1647], ["Si", 0.6667, 0.1667, 0.1647], ["Si", 0.8333, 0.5, 0.1647], ["Si", 0.0, 0.8333, 0.1647], ["Si", 0.0, 0.3333, 0.1647], ["C", 1.0, 0.5, 0.1783], ["C", 0.1667, 0.8333, 0.1783], ["C", 0.0, 0.0, 0.1783], ["C", 0.1667, 0.3333, 0.1783], ["C", 0.3333, 0.6667, 0.1783], ["C", 0.3333, 0.1667, 0.1783], ["C", 0.5, 0.5, 0.1783], ["C", 0.6667, 0.8333, 0.1783], ["C", 0.5, 1.0, 0.1783], ["C", 0.6667, 0.3333, 0.1783], ["C", 0.8333, 0.6667, 0.1783], ["C", 0.8333, 0.1667, 0.1783], ["Si", 1.0, 0.5, 0.2196], ["Si", 0.1667, 0.8333, 0.2196], ["Si", 0.0, 0.0, 0.2196], ["Si", 0.1667, 0.3333, 0.2196], ["Si", 0.3333, 0.6667, 0.2196], ["Si", 0.3333, 0.1667, 0.2196], ["Si", 0.5, 0.5, 0.2196], ["Si", 0.6667, 0.8333, 0.2196], ["Si", 0.5, 1.0, 0.2196], ["Si", 0.6667, 0.3333, 0.2196], ["Si", 0.8333, 0.6667, 0.2196], ["Si", 0.8333, 0.1667, 0.2196], ["C", 0.1667, 0.6667, 0.2333], ["C", 0.3333, 0.0, 0.2333], ["C", 0.1667, 0.1667, 0.2333], ["C", 0.3333, 0.5, 0.2333], ["C", 0.5, 0.8333, 0.2333], ["C", 0.5, 0.3333, 0.2333], ["C", 0.6667, 0.6667, 0.2333], ["C", 0.8333, 0.0, 0.2333], ["C", 0.6667, 0.1667, 0.2333], ["C", 0.8333, 0.5, 0.2333], ["C", 0.0, 0.8333, 0.2333], ["C", 0.0, 0.3333, 0.2333], ["H", 0.1667, 0.6667, 0.2567], ["H", 0.3333, 0.0, 0.2567], ["H", 0.1667, 0.1667, 0.2567], ["H", 0.3333, 0.5, 0.2567], ["H", 0.5, 0.8333, 0.2567], ["H", 0.5, 0.3333, 0.2567], ["H", 0.6667, 0.6667, 0.2567], ["H", 0.8333, 0.0, 0.2567], ["H", 0.6667, 0.1667, 0.2567], ["H", 0.8333, 0.5, 0.2567], ["H", 0.0, 0.8333, 0.2567], ["H", 0.0, 0.3333, 0.2567], ["B", 0.4595, 0.5054, 0.7352], ["B", 0.9268, 0.6665, 0.786], ["N", 0.0112, 0.9797, 0.6353], ["B", 0.0123, 0.7654, 0.9508], ["N", 0.2828, 0.6998, 0.7655], ["B", 0.5153, 0.7549, 0.7257], ["N", 0.6788, 0.3175, 0.9649], ["O", 0.361, 0.496, 0.6772], ["O", 0.2842, 0.2489, 0.6768], ["B", 0.9477, 0.6345, 0.7097], ["O", 0.5332, 0.1352, 0.649], ["B", 0.6325, 0.2753, 0.6564], ["O", 0.673, 0.7935, 0.8227], ["N", 0.1816, 0.4303, 0.76], ["B", 0.744, 0.8127, 0.8484], ["B", 0.3814, 0.9432, 0.8295], ["O", 0.5906, 0.8669, 0.7822], ["B", 0.2022, 0.9818, 0.8606], ["O", 0.5888, 0.4913, 0.967], ["B", 0.9563, 0.2421, 0.7002], ["B", 0.9431, 0.4803, 0.8225], ["B", 0.7889, 0.7861, 0.9494], ["N", 0.9139, 0.9153, 0.7414], ["N", 0.982, 0.3936, 0.8047], ["N", 0.7534, 0.0055, 0.9152], ["N", 0.8941, 0.2514, 0.8849], ["B", 0.9676, 0.4798, 0.9336], ["B", 0.4192, 0.1816, 0.9478], ["N", 0.0158, 0.7253, 0.9223], ["N", 0.8724, 0.7296, 0.9646], ["N", 0.2754, 0.8321, 0.8101], ["B", 0.9268, 0.7889, 0.7435], ["B", 0.9945, 0.0227, 0.8464], ["N", 0.514, 0.5285, 0.6332], ["O", 0.5196, 0.9697, 0.8287], ["N", 0.1488, 0.1662, 0.7602], ["N", 0.7683, 0.0281, 0.7496], ["O", 0.015, 0.3034, 0.6738], ["B", 0.2912, 0.9148, 0.9487], ["N", 0.7705, 0.7805, 0.9194], ["B", 0.4936, 0.7781, 0.6439], ["O", 0.2137, 0.9048, 0.6851], ["N", 0.7267, 0.1229, 0.7971], ["B", 0.4411, 0.092, 0.7445], ["B", 0.3543, 0.8281, 0.7477], ["N", 0.3404, 0.4166, 0.9326], ["N", 0.5989, 0.757, 0.66], ["N", 0.7323, 0.8721, 0.9635], ["O", 0.1447, 0.2975, 0.9658], ["N", 0.1557, 0.8582, 0.965], ["B", 0.6029, 0.3821, 0.9516], ["B", 0.1253, 0.9074, 0.7075], ["N", 0.2819, 0.8367, 0.9213], ["B", 0.4391, 0.3215, 0.7385], ["N", 0.3963, 0.1913, 0.7539], ["N", 0.6654, 0.8083, 0.7151], ["O", 0.185, 0.6833, 0.6636], ["O", 0.9079, 0.5776, 0.8095], ["B", 0.2603, 0.2427, 0.6476], ["B", 0.3685, 0.49, 0.6464], ["B", 0.7812, 0.9116, 0.7364], ["B", 0.2495, 0.0737, 0.8261], ["N", 0.431, 0.0447, 0.9588], ["B", 0.7285, 0.5414, 0.7433], ["O", 0.9286, 0.4607, 0.8527], ["N", 0.9114, 0.2862, 0.7622], ["O", 0.3471, 0.95, 0.754], ["B", 0.2634, 0.3004, 0.9528], ["B", 0.2543, 0.1332, 0.7703], ["O", 0.7287, 0.1591, 0.8485], ["N", 0.2772, 0.1316, 0.6331], ["N", 0.4039, 0.5588, 0.8606], ["B", 0.528, 0.9818, 0.7112], ["B", 0.0438, 0.3917, 0.7748], ["B", 0.3179, 0.5436, 0.9337], ["B", 0.0459, 0.5678, 0.6614], ["B", 0.9136, 0.3938, 0.8791], ["B", 0.5419, 0.0174, 0.6574], ["N", 0.9265, 0.4842, 0.905], ["B", 0.1454, 0.8083, 0.9047], ["N", 0.2365, 0.0411, 0.7956], ["B", 0.1663, 0.2939, 0.7438], ["N", 0.0212, 0.7737, 0.7216], ["N", 0.3342, 0.3639, 0.7245], ["B", 0.7897, 0.1554, 0.9056], ["B", 0.7153, 0.2159, 0.95], ["B", 0.8581, 0.2588, 0.7909], ["N", 0.1621, 0.8588, 0.6348], ["N", 0.4477, 0.8415, 0.7239], ["B", 0.1535, 0.9917, 0.638], ["B", 0.7314, 0.8672, 0.903], ["N", 0.9271, 0.1033, 0.8443], ["B", 0.3885, 0.6141, 0.8371], ["B", 0.0517, 0.0647, 0.7351], ["N", 0.7897, 0.7189, 0.6342], ["N", 0.9969, 0.4862, 0.961], ["B", 0.6564, 0.0858, 0.8248], ["N", 0.1499, 0.0724, 0.8475], ["B", 0.5602, 0.7851, 0.8064], ["O", 0.86, 0.1905, 0.6337], ["B", 0.7205, 0.6648, 0.8962], ["B", 0.5213, 0.6158, 0.8793], ["B", 0.9491, 0.7892, 0.8696], ["B", 0.9573, 0.3165, 0.6484], ["N", 0.6898, 0.3141, 0.6844], ["N", 0.5616, 0.543, 0.9005], ["N", 0.945, 0.5595, 0.6822], ["N", 0.9004, 0.8643, 0.8511], ["B", 0.697, 0.0084, 0.776], ["O", 0.28, 0.602, 0.9104], ["B", 0.3102, 0.7338, 0.796], ["B", 0.8014, 0.4539, 0.693], ["N", 0.6633, 0.7681, 0.8763], ["B", 0.4673, 0.4217, 0.9182], ["N", 0.3064, 0.1942, 0.963], ["N", 0.5673, 0.4642, 0.7402], ["O", 0.1393, 0.0348, 0.7147], ["O", 0.7171, 0.2129, 0.9209], ["B", 0.6354, 0.6603, 0.6431], ["N", 0.5056, 0.3086, 0.9279], ["N", 0.0239, 0.1997, 0.7238], ["O", 0.6784, 0.37, 0.6335], ["N", 0.4331, 0.6193, 0.7403], ["N", 0.8055, 0.5221, 0.72], ["N", 0.8391, 0.6503, 0.8818], ["N", 0.1102, 0.8527, 0.8777], ["N", 0.5545, 0.1148, 0.7239], ["O", 0.5828, 0.9898, 0.6832], ["B", 0.2995, 0.7151, 0.929], ["N", 0.0037, 0.4611, 0.6373], ["N", 0.2458, 0.3544, 0.6325], ["N", 0.4041, 0.6856, 0.8115], ["N", 0.337, 0.6565, 0.9562], ["B", 0.1901, 0.814, 0.6622], ["N", 0.8283, 0.6579, 0.7629], ["O", 0.0588, 0.7949, 0.7823], ["B", 0.884, 0.8575, 0.6489], ["B", 0.7489, 0.9986, 0.9471], ["O", 0.8456, 0.8796, 0.6759], ["N", 0.3372, 0.0319, 0.8452], ["B", 0.7022, 0.8206, 0.685], ["B", 0.2942, 0.5755, 0.7551], ["O", 0.3725, 0.6529, 0.632], ["B", 0.8745, 0.1777, 0.7398], ["B", 0.9145, 0.6132, 0.9025], ["B", 0.69, 0.2174, 0.7078], ["N", 0.7635, 0.1231, 0.9645], ["B", 0.3225, 0.3709, 0.6925], ["B", 0.1911, 0.8864, 0.7943], ["N", 0.5047, 0.9156, 0.6345], ["B", 0.8601, 0.1684, 0.8569], ["N", 0.8227, 0.219, 0.7118]]}, "definitions": "The barrier for holes is the channel's valence edge less the insulator's, and that for electrons is the insulator's conduction edge less the channel's. By our own rule, the glass's valence edge passes over one filled level for every 20 anions, which in oxides usually puts it 0.2 to 0.7 eV under the highest, and with nitrogen can put it further. Its conduction edge passes over up to as many empty levels that are spread over fewer than ten atoms.", "run_times": ["r²SCAN and HSE06 on the channel's crystal (8 atoms): 8 s on 16 vCPUs (Intel Xeon).", "melt, quench and vibrations of the glass with PET-MAD, 6 runs (150 atoms): 3,141 to 7,347 s each on 4 vCPUs (AMD EPYC).", "r²SCAN relaxation of the glass in the DFT code, 6 runs (150 atoms): 185 to 853 s each on 16 vCPUs (AMD EPYC, Intel Xeon).", "levels of the glass in the DFT code, once with HSE06 and twice with dielectric-dependent PBE0, 6 runs (150 atoms): 237 to 1,122 s each on 16 vCPUs (AMD EPYC, Intel Xeon).", "melt and quench of the insulator on the channel with PET-MAD, 10 runs (320 atoms): 1,036 to 2,466 s each on 16 vCPUs (AMD EPYC).", "r²SCAN relaxation of the stack in the DFT code, 10 runs (416 atoms): 170 to 564 s each on 16 vCPUs (AMD EPYC, Intel Xeon)."]}